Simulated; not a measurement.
{"material": "amorphous Zn₀.₈Ba₀.₂O₁ on 4H-SiC", "family": "amorphous insulators on GaN and silicon carbide", "design": {"channel": "4H-SiC", "host": "Zn", "guest": "Ba", "share": 0.2, "nitrogen": 0}, "what": "one cell of amorphous Zn₀.₈Ba₀.₂O₁", "formula": "Ba13Zn52O65", "method": "Quenched from the melt with the learned potential PET-MAD, which also gave the vibrations, and relaxed with its cell in r²SCAN (our DFT code). The gap with vibrations is from one snapshot, so its difference from the gap at rest is noisy. A gap is at Γ. It passes over one filled level for every 20 anions, and up to as many empty ones that are spread over fewer than ten atoms. The optical permittivity is from r²SCAN in VASP.", "check_against_measurements": {"summary": "Barriers for holes were compared with 18 photoemission values from three groups, mostly of simple oxides on GaN. A change of insulator within one group's values was 0.63 eV off, against 1.03 eV for predicting no change, but among the metal oxides alone it was hardly better than predicting no change. Barriers for electrons failed the same check (1.6 eV off, no better than no change), and oxynitrides, the interface's own dipole and the other properties are unchecked.", "properties": {"barrier for holes": {"bar": "missed, with an error in a change of 0.63 eV, where 0.5 was allowed and predicting no change gives 1.03", "least_change_taken_as_resolved": "0.65 eV"}}, "failed": {"barrier for electrons": "an error in a change of 1.63 eV, against a bar of 0.50 and 1.60 for predicting no change"}}, "known_limit": "Against 12 measured cases on GaN and SiC, ten of this method's conduction edges were within about 0.8 eV, as often high as low. MgO's was about 3 eV too low, and that of an oxide of Al and Ti 1.5 eV too high. So a change in the barrier for electrons between insulators was no better than predicting none.", "caveats": ["By our own rule, a cell is partly crystallised if its cations' strongest Bragg peak is over half a perfect crystal's. Glassy ones have 0.15 to 0.4 of it, and some lie between.", "The hybrid's gaps of these glasses can miss those of real films by about 2 eV either way. Silica's is 9.9 eV against a measured 8.9 (Afanas'ev and Stesmans, 2000), and MgO's barriers on GaN are 2.3 eV for holes and 0.1 for electrons, against a measured 1.2 and 2.8 (Supardan and colleagues, 2019)."], "quench_ps": 15.0, "partly_crystallised": false, "density_g_cm3": 5.338, "optical_permittivity_zz": 3.956, "gap_ev": {"r2scan": 1.618, "hse06": 2.73, "dielectric_dependent_pbe0": 3.477, "dielectric_dependent_pbe0_with_vibrations": 3.458}, "cations": {"Ba": {"anions_around": 5.846, "median_bond_angstrom": 2.723}, "Zn": {"anions_around": 3.788, "median_bond_angstrom": 1.966}}, "largest_force_left_ev_angstrom": 0.046, "structure_from_learned_potential": {"lattice_angstrom": [[12.573, 0.0, 0.0], [0.0, 12.573, 0.0], [0.0, 0.0, 12.573]], "sites_fractional": [["Zn", 0.5764, 0.4456, 0.3171], ["Zn", 0.3585, 0.4183, 0.2128], ["Zn", 0.4977, 0.3888, 0.5621], ["O", 0.8221, 0.5078, 0.5699], ["O", 0.2053, 0.9263, 0.9755], ["Ba", 0.8108, 0.511, 0.1315], ["Zn", 0.2622, 0.7523, 0.4486], ["Ba", 0.2391, 0.7287, 0.1961], ["O", 0.5474, 0.1916, 0.3263], ["O", 0.3868, 0.5015, 0.5387], ["Zn", 0.4055, 0.8218, 0.7534], ["Ba", 0.0273, 0.3583, 0.6383], ["Zn", 0.4394, 0.2108, 0.0349], ["O", 0.3987, 0.2739, 0.5257], ["O", 0.0057, 0.2166, 0.3031], ["O", 0.9733, 0.8886, 0.1418], ["O", 0.6953, 0.5814, 0.8033], ["Zn", 0.4526, 0.0651, 0.8288], ["Zn", 0.2763, 0.021, 0.065], ["O", 0.372, 0.7649, 0.8912], ["Ba", 0.6792, 0.7612, 0.9185], ["O", 0.4176, 0.7127, 0.4601], ["O", 0.7642, 0.9502, 0.9875], ["O", 0.4751, 0.7081, 0.692], ["O", 0.7583, 0.3193, 0.7227], ["Zn", 0.7489, 0.3769, 0.5732], ["Zn", 0.5295, 0.7961, 0.4023], ["O", 0.4178, 0.3577, 0.0786], ["Zn", 0.4322, 0.862, 0.9902], ["Zn", 0.1252, 0.6754, 0.7021], ["O", 0.996, 0.0781, 0.9769], ["O", 0.3021, 0.4482, 0.8816], ["O", 0.9986, 0.4678, 0.0157], ["Zn", 0.3997, 0.2237, 0.3815], ["Zn", 0.8174, 0.8833, 0.4395], ["O", 0.7876, 0.2572, 0.478], ["Zn", 0.8668, 0.0365, 0.9089], ["O", 0.0053, 0.1506, 0.5765], ["O", 0.5589, 0.5961, 0.0401], ["Ba", 0.5708, 0.9712, 0.5949], ["Zn", 0.6475, 0.0514, 0.9673], ["O", 0.7541, 0.066, 0.631], ["Zn", 0.5462, 0.4438, 0.0611], ["Zn", 0.5043, 0.2848, 0.7975], ["O", 0.635, 0.397, 0.1841], ["O", 0.5785, 0.7543, 0.2648], ["O", 0.1488, 0.0769, 0.7738], ["Zn", 0.8292, 0.9213, 0.1193], ["Zn", 0.3774, 0.6432, 0.5984], ["Zn", 0.935, 0.7364, 0.1095], ["O", 0.0035, 0.6075, 0.4478], ["Ba", 0.951, 0.2246, 0.112], ["Zn", 0.2772, 0.3005, 0.8289], ["Zn", 0.1531, 0.5704, 0.4851], ["O", 0.0904, 0.5373, 0.7596], ["Ba", 0.9007, 0.5778, 0.84], ["O", 0.154, 0.8135, 0.7852], ["O", 0.6157, 0.4, 0.458], ["Zn", 0.2609, 0.1558, 0.2335], ["O", 0.8556, 0.027, 0.4175], ["O", 0.735, 0.9344, 0.2361], ["O", 0.4208, 0.8112, 0.1272], ["O", 0.1709, 0.6462, 0.9809], ["Zn", 0.65, 0.2495, 0.4155], ["O", 0.2365, 0.6157, 0.3623], ["Zn", 0.6954, 0.1712, 0.7284], ["O", 0.3644, 0.9661, 0.7386], ["Zn", 0.9705, 0.6975, 0.3197], ["Ba", 0.1137, 0.3976, 0.3063], ["O", 0.5852, 0.3715, 0.9153], ["Zn", 0.335, 0.9609, 0.3875], ["Ba", 0.467, 0.5653, 0.8525], ["O", 0.5209, 0.9695, 0.9317], ["O", 0.5956, 0.1689, 0.0617], ["O", 0.1567, 0.0627, 0.1623], ["Zn", 0.2858, 0.3832, 0.5687], ["O", 0.0448, 0.6578, 0.1878], ["O", 0.301, 0.2962, 0.2834], ["O", 0.8534, 0.6954, 0.9914], ["O", 0.9559, 0.8204, 0.4243], ["Zn", 0.6808, 0.275, 0.9865], ["Zn", 0.8442, 0.2775, 0.8522], ["O", 0.3772, 0.1035, 0.1288], ["O", 0.2266, 0.3025, 0.6883], ["O", 0.2227, 0.8675, 0.3638], ["O", 0.2201, 0.6788, 0.5832], ["Zn", 0.1008, 0.5548, 0.0871], ["Zn", 0.0699, 0.9738, 0.0635], ["O", 0.6885, 0.8098, 0.4545], ["O", 0.9255, 0.9737, 0.7722], ["Zn", 0.7904, 0.9403, 0.7096], ["Zn", 0.8745, 0.2808, 0.3445], ["Zn", 0.8833, 0.5077, 0.4355], ["Zn", 0.0104, 0.8521, 0.7642], ["O", 0.7759, 0.2018, 0.2389], ["O", 0.395, 0.2043, 0.881], ["Zn", 0.0976, 0.1593, 0.8923], ["Zn", 0.3819, 0.5697, 0.3954], ["Zn", 0.0144, 0.0809, 0.7029], ["O", 0.8161, 0.338, 0.9908], ["O", 0.1551, 0.4208, 0.4997], ["Zn", 0.0531, 0.3683, 0.9259], ["O", 0.5329, 0.4066, 0.7085], ["Zn", 0.9717, 0.7277, 0.5401], ["O", 0.8365, 0.6953, 0.2402], ["Zn", 0.5135, 0.6793, 0.155], ["Zn", 0.8596, 0.1276, 0.5345], ["Ba", 0.669, 0.66, 0.6125], ["Zn", 0.7235, 0.7771, 0.2889], ["Zn", 0.2738, 0.391, 0.0241], ["O", 0.692, 0.8365, 0.7203], ["Zn", 0.1878, 0.543, 0.8713], ["O", 0.2858, 0.103, 0.385], ["O", 0.9689, 0.7283, 0.6867], ["Zn", 0.2207, 0.7729, 0.9247], ["O", 0.994, 0.2689, 0.8262], ["Zn", 0.6678, 0.4339, 0.7902], ["Ba", 0.5298, 0.9783, 0.2122], ["Zn", 0.6297, 0.2421, 0.1989], ["Ba", 0.275, 0.1302, 0.6039], ["O", 0.7517, 0.142, 0.8761], ["O", 0.8891, 0.4316, 0.3103], ["O", 0.2238, 0.4747, 0.142], ["O", 0.4553, 0.5259, 0.2695], ["O", 0.4794, 0.9431, 0.4131], ["Ba", 0.0622, 0.0154, 0.3524], ["O", 0.1758, 0.2781, 0.9578], ["Zn", 0.2256, 0.9539, 0.815], ["O", 0.5446, 0.144, 0.7294], ["Zn", 0.7816, 0.0658, 0.2947]]}, "structure_after_r2scan": {"lattice_angstrom": [[12.903, -0.004, 0.213], [-0.004, 11.945, -0.199], [0.213, -0.199, 12.571]], "sites_fractional": [["Zn", 0.5791, 0.4994, 0.3136], ["Zn", 0.3529, 0.4225, 0.2102], ["Zn", 0.5081, 0.3932, 0.56], ["O", 0.8188, 0.5401, 0.5347], ["O", 0.1818, 0.9546, 0.9637], ["Ba", 0.7863, 0.5295, 0.1316], ["Zn", 0.2565, 0.7502, 0.4642], ["Ba", 0.2621, 0.7116, 0.2018], ["O", 0.5544, 0.2014, 0.3204], ["O", 0.3922, 0.4997, 0.54], ["Zn", 0.3999, 0.8241, 0.7764], ["Ba", 0.0387, 0.3526, 0.632], ["Zn", 0.4452, 0.2135, 0.03], ["O", 0.4179, 0.2645, 0.5284], ["O", 0.0004, 0.2108, 0.2933], ["O", 0.9426, 0.9236, 0.1623], ["O", 0.7132, 0.5913, 0.7966], ["Zn", 0.4539, 0.0619, 0.8271], ["Zn", 0.2669, 0.0347, 0.0525], ["O", 0.3567, 0.7759, 0.9164], ["Ba", 0.6586, 0.7674, 0.9001], ["O", 0.4155, 0.7191, 0.4718], ["O", 0.7586, 0.9473, 0.9619], ["O", 0.4685, 0.703, 0.7116], ["O", 0.7667, 0.3305, 0.7086], ["Zn", 0.7707, 0.3941, 0.5652], ["Zn", 0.535, 0.7776, 0.394], ["O", 0.411, 0.3674, 0.0706], ["Zn", 0.4345, 0.8658, 0.0132], ["Zn", 0.1209, 0.6564, 0.7127], ["O", 0.986, 0.0886, 0.9783], ["O", 0.2957, 0.455, 0.8849], ["O", 0.0019, 0.4693, 0.0225], ["Zn", 0.4089, 0.2279, 0.3785], ["Zn", 0.8254, 0.8689, 0.4559], ["O", 0.7812, 0.2654, 0.466], ["Zn", 0.8664, 0.0432, 0.9053], ["O", 0.9949, 0.1469, 0.5564], ["O", 0.5688, 0.6023, 0.0373], ["Ba", 0.577, 0.9738, 0.5787], ["Zn", 0.6454, 0.0527, 0.9527], ["O", 0.7584, 0.0643, 0.6177], ["Zn", 0.5456, 0.4438, 0.062], ["Zn", 0.5083, 0.2867, 0.7928], ["O", 0.6269, 0.4073, 0.1864], ["O", 0.6071, 0.6678, 0.2934], ["O", 0.1327, 0.0738, 0.7516], ["Zn", 0.8098, 0.8769, 0.0834], ["Zn", 0.3761, 0.6457, 0.6098], ["Zn", 0.9424, 0.7518, 0.1608], ["O", 0.0142, 0.5683, 0.4499], ["Ba", 0.9458, 0.2656, 0.0999], ["Zn", 0.278, 0.2974, 0.8263], ["Zn", 0.159, 0.556, 0.4941], ["O", 0.0883, 0.5175, 0.7925], ["Ba", 0.8994, 0.5886, 0.8745], ["O", 0.1435, 0.8058, 0.7924], ["O", 0.6149, 0.4333, 0.4501], ["Zn", 0.2729, 0.1478, 0.237], ["O", 0.8561, 0.0105, 0.3967], ["O", 0.7236, 0.8971, 0.2134], ["O", 0.4472, 0.8146, 0.1507], ["O", 0.1613, 0.6655, 0.0062], ["Zn", 0.6453, 0.2775, 0.4086], ["O", 0.2383, 0.609, 0.3727], ["Zn", 0.7019, 0.1757, 0.719], ["O", 0.3559, 0.9688, 0.7425], ["Zn", 0.0006, 0.7016, 0.3582], ["Ba", 0.1117, 0.3885, 0.311], ["O", 0.5848, 0.3751, 0.9093], ["Zn", 0.3466, 0.9443, 0.3782], ["Ba", 0.4596, 0.56, 0.8647], ["O", 0.521, 0.961, 0.9259], ["O", 0.598, 0.1757, 0.0541], ["O", 0.163, 0.0584, 0.1702], ["Zn", 0.2995, 0.3738, 0.5691], ["O", 0.0611, 0.6822, 0.2157], ["O", 0.3066, 0.2979, 0.2874], ["O", 0.8519, 0.7231, 0.0401], ["O", 0.9506, 0.7943, 0.4811], ["Zn", 0.6854, 0.2803, 0.9743], ["Zn", 0.8479, 0.292, 0.8393], ["O", 0.3793, 0.0977, 0.1159], ["O", 0.2338, 0.2944, 0.6864], ["O", 0.2217, 0.866, 0.3765], ["O", 0.2211, 0.667, 0.5974], ["Zn", 0.0891, 0.5622, 0.1057], ["Zn", 0.0526, 0.9979, 0.0816], ["O", 0.6854, 0.8129, 0.4569], ["O", 0.9191, 0.9691, 0.7622], ["Zn", 0.7867, 0.9375, 0.7034], ["Zn", 0.8653, 0.2669, 0.3287], ["Zn", 0.8672, 0.5307, 0.3844], ["Zn", 0.0057, 0.8431, 0.7555], ["O", 0.7801, 0.1771, 0.2187], ["O", 0.3969, 0.2085, 0.8777], ["Zn", 0.087, 0.1559, 0.8813], ["Zn", 0.3806, 0.5668, 0.4014], ["Zn", 0.0036, 0.0757, 0.6822], ["O", 0.807, 0.3695, 0.9723], ["O", 0.1731, 0.3979, 0.4976], ["Zn", 0.0656, 0.389, 0.901], ["O", 0.5404, 0.4161, 0.7066], ["Zn", 0.9319, 0.6559, 0.5634], ["O", 0.8542, 0.6742, 0.2917], ["Zn", 0.5205, 0.6731, 0.1672], ["Zn", 0.8528, 0.1249, 0.5103], ["Ba", 0.6505, 0.6527, 0.6056], ["Zn", 0.7301, 0.7654, 0.303], ["Zn", 0.2649, 0.3865, 0.0248], ["O", 0.678, 0.8417, 0.7105], ["Zn", 0.1893, 0.5608, 0.8956], ["O", 0.3049, 0.0977, 0.3816], ["O", 0.9698, 0.6963, 0.7055], ["Zn", 0.2043, 0.7944, 0.9388], ["O", 0.9921, 0.273, 0.8186], ["Zn", 0.6708, 0.4414, 0.7888], ["Ba", 0.5467, 0.0042, 0.2128], ["Zn", 0.6473, 0.2479, 0.1951], ["Ba", 0.2842, 0.1147, 0.5972], ["O", 0.7543, 0.1531, 0.8674], ["O", 0.8781, 0.4193, 0.2759], ["O", 0.215, 0.4769, 0.1456], ["O", 0.4388, 0.5448, 0.2585], ["O", 0.4889, 0.9313, 0.3937], ["Ba", 0.0615, 0.0222, 0.3582], ["O", 0.1696, 0.2778, 0.9485], ["Zn", 0.2131, 0.9563, 0.804], ["O", 0.5556, 0.1395, 0.7326], ["Zn", 0.8163, 0.0243, 0.2524]]}, "run_times": ["r²SCAN and HSE06 on the channel's crystal in our DFT code (8 atoms): 8 s on 16 vCPUs (Intel Xeon).", "melt, quench and vibrations of the glass with PET-MAD, 6 runs (130 atoms): 1,523 to 2,144 s each on 4 vCPUs (AMD EPYC, Intel Xeon).", "r²SCAN relaxation of the glass in our DFT code, 6 runs (130 atoms): 283 to 1,526 s each on 16 vCPUs (Intel Xeon).", "levels of the glass in our DFT code, once with HSE06 and twice with dielectric-dependent PBE0, 6 runs (130 atoms): 725 to 3,055 s each on 16 vCPUs (Intel Xeon).", "melt and quench of the insulator on the channel with PET-MAD, 10 runs (300 atoms): 898 to 1,646 s each on 16 vCPUs (AMD EPYC, Intel Xeon).", "r²SCAN relaxation of the stack in our DFT code, 10 runs (396 atoms): 366 to 791 s each on 16 vCPUs (AMD EPYC, Intel Xeon)."]}